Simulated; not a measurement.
{"formula": "La3BiTe6", "space_group": "Cmc2_1", "property": "relaxed structure and formation energy", "method": {"name": "r²SCAN+rVV10", "program": "our DFT code"}, "notes": ["A learned potential took the relaxation's first steps, and DFT finished it. No distortion of lower symmetry was looked for, except any that an order of spins or orbitals brings, so the crystal may be unstable against one.", "The values with spin–orbit coupling rest on a further run, with no atom moved. All the others leave it out. In our tests on six compounds, our DFT code and VASP differed by 0.01 eV per atom on average in the coupling's effect on the formation energy.", "The hull is built from a list of measured and predicted phases of these elements, in the same method. Most of those were relaxed by a learned potential and then loosely by DFT, which in a few left the potential's cell as it was.", "Without spin–orbit coupling, which lowers free atoms of Tl, Pb, Bi and Po, the cohesive energy is too high.", "A label such as La1 counts that element's sites, in the structure's order.", "The formation energy is relative to double hcp La, rhombohedral Bi and trigonal Te.", "Our list of phases has no other structure of this formula, so none was compared.", "Its band edges weren't searched for again with spin–orbit coupling, so its gap with that may be too wide. Its two gaps alone don't show whether spin–orbit coupling has inverted the bands.", "Without spin–orbit coupling, the gap in r²SCAN+rVV10 of a compound of Pb, Bi or Po can be far wider than the real one, as it is in PbTe and Bi₂Te₃.", "With spin–orbit coupling a gap in r²SCAN+rVV10 is usually too narrow, unless the bands are inverted, so it needn't be nearer the real one than the gap without."], "values": {"formation_energy_eV_per_atom": -1.397, "energy_above_hull_meV_per_atom": 87, "cohesive_energy_eV_per_atom": 4.42, "band_gap_eV": 0.81, "gap_is_direct": false, "least_direct_gap_eV": 0.84, "density_g_per_cm3": 6.23, "volume_Å3_per_atom": 37.1, "magnetic_order": "none", "formation_energy_with_spin_orbit_eV_per_atom": -1.377, "band_gap_with_spin_orbit_eV": 0.52, "least_direct_gap_with_spin_orbit_eV": 0.63, "dimensions_of_bonding": 3, "is_polar": true, "nearest_neighbours_Å": {"Bi–Te": 2.94, "La–Te": 3.18}, "neighbours": {"La1 and La2": "7 Te at 3.18 to 3.41 Å", "Bi": "5 Te at 2.94 to 3.46 Å", "Te1 and Te4": "1 Bi at 2.94 to 3.02 Å and 3 La at 3.25 to 3.38 Å", "Te2": "2 Bi at 3.25 and 3.46 Å and 4 La (2 at 3.28 and 2 at 3.41 Å)", "Te3": "4 La (1 at 3.18, 1 at 3.21 and 2 at 3.25 Å)"}, "lowest_mixture_of_other_formulas": [{"formula": "La6Te11", "space_group": "C222", "share_of_atoms": 0.637, "formation_energy_eV_per_atom": -1.717, "structure_is_from": "our own calculations"}, {"formula": "La2Te3", "space_group": "Pnma", "share_of_atoms": 0.188, "formation_energy_eV_per_atom": -1.885, "structure_is_by_analogy": true}, {"formula": "Bi4Te3", "space_group": "R-3m", "share_of_atoms": 0.175, "formation_energy_eV_per_atom": -0.202, "structure_is_from": "the Materials Project"}], "energy_above_that_mixture_meV_per_atom": 87}, "structure": {"cell": {"a": 12.348, "b": 15.447, "c": 7.78}, "sites": [["La", "4a", 0, 0.094, 0], ["La", "8b", 0.182, 0.4009, 0.1134], ["Bi", "4a", 0, 0.3233, 0.6282], ["Te", "4a", 0, 0.2648, 0.2577], ["Te", "4a", 0, 0.4946, 0.8697], ["Te", "8b", 0.1655, 0.0367, 0.3034], ["Te", "8b", 0.1703, 0.2362, 0.8277]], "relaxed_in": "r²SCAN+rVV10", "before_relaxation": {"source": "a calculated one from the Alexandria database", "space_group": "Cmc2_1", "cell": {"a": 12.402, "b": 15.547, "c": 7.84}, "sites": [["La", "4a", 0, 0.0948, 0], ["La", "8b", 0.1824, 0.4012, 0.1085], ["Bi", "4a", 0, 0.3233, 0.6275], ["Te", "4a", 0, 0.2666, 0.2526], ["Te", "4a", 0, 0.4947, 0.865], ["Te", "8b", 0.1646, 0.0349, 0.302], ["Te", "8b", 0.1712, 0.236, 0.8271]]}}, "notes_on_the_results": {"notes": ["Through its 7 Te, La1 shares edges with 8 La and 1 Bi, and corners with 2 La and 1 Bi. Through its 7 Te, La2 shares a face with 1 La, edges with 5 La and 3 Bi, and corners with 5 La and 1 Bi. Through its 5 Te, Bi shares edges with 7 La, and corners with 3 La and 2 Bi (Bi–Te–Bi 180°).", "No moments survive from a start with parallel spins.", "The band gap is indirect, from Γ to the zone-boundary point k = (0, 1, 0). The least direct gap lies at the zone-boundary point k = (0, 1, 0). Here k is in the reciprocal axes of the conventional cell."], "on_the_method": {"known_error": "On compounds with a large volume per atom in our tests, it missed measured formation enthalpies by 0.06 eV per atom and volumes by 1.7% on average. Its competing phases and elements may have used any of our builds. Put on one zero, their energies agreed within 0.13 meV per atom in nine of ten, but about one magnetic run in fifty ended in another state."}}, "run_times": {"relaxation_and_ground_state": ["The learned potential PET-MAD, first guess at the structure, which DFT may not use (20 atoms): 11 s on 4 vCPUs (AMD EPYC).", "Our DFT code, r²SCAN+rVV10 single point, 2 runs (20 atoms): 15 s (16 k-points, spin-polarised) and 33 s (64 k-points) on 16 vCPUs.", "Our DFT code, r²SCAN+rVV10 single point (20 atoms, 16 k-points): 28 s on 4 vCPUs (AMD EPYC).", "Our DFT code, r²SCAN+rVV10 relaxation, 2 runs (20 atoms): 29 s (24 k-points, 8 steps) and 83 s (54 k-points, 2 steps) on 16 vCPUs.", "Our DFT code, r²SCAN+rVV10 single point with band energies, 2 runs (20 atoms, 36 k-points): 17 s (bands at 8 k-points) and 52 s (bands at 56 k-points) on 16 vCPUs (AMD EPYC).", "Our DFT code, r²SCAN+rVV10+SOC single point with band energies (20 atoms, 16 k-points, bands at 12 k-points): 1.8 min on 16 vCPUs (Intel Xeon).", "Together these used 92 vCPU-minutes."]}}